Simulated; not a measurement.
{"material": "amorphous Si₉₁B₉ oxynitride with 90% N", "nominal_atomic_percent": {"B": 3.83, "N": 51.67, "O": 5.74, "Si": 38.75}, "how_its_cells_were_made": "The learned potential PET-MAD-S 1.6 cooled 6 melts of about 101 atoms (starting temperature 3900 to 4300 K) at 110 to 120 K/ps, with its pressure corrected to DFT's, to 45% of their starting temperature, and then to 300 K in a few ps. VASP, in r²SCAN+rVV10 without spin, then relaxed each glass's atoms and volume at 0 K. Springs kept the hot anions from pairing. So fast a quench leaves more disorder than a real glass has, and the composition may really crystallise or unmix.", "cell": "Number 6 of 6. One cell's values scatter about the glass's.", "atoms_in_the_cell": {"B": 3, "N": 51, "O": 6, "Si": 39}, "structure": {"method": "A learned potential's quench, last relaxed in r²SCAN+rVV10 by our DFT code.", "cubic_cell_side_angstrom": 10.092, "positions_angstrom": {"B": [[7.83, 7.69, 2.11], [2.49, 7.8, 1.7], [1.96, 9.73, 8.65]], "N": [[5.13, 5.72, 1.37], [2.07, 9.97, 4.87], [9.77, 8.88, 4.92], [8.39, 3.15, 4.5], [2.34, 0.57, 9.71], [2.32, 6.32, 1.92], [9.47, 5.32, 8.73], [0.09, 0.51, 0.6], [4.07, 2.63, 0.13], [9.69, 1.25, 5.97], [5.83, 6.38, 6.23], [3.13, 2.32, 4.99], [7.27, 4.78, 2.75], [0.61, 4.37, 6.28], [4.63, 5.91, 3.77], [3.3, 7.53, 6.05], [0.57, 6.93, 3.79], [1.27, 2.89, 0.54], [0.88, 10.05, 7.63], [7.52, 4.87, 10.02], [3.42, 4.75, 5.69], [4.32, 8.72, 3.87], [5.98, 9.7, 2.42], [5.73, 3.53, 4.81], [7.0, 1.43, 6.07], [6.12, 2.3, 2.33], [4.28, 0.26, 6.2], [7.74, 0.38, 0.66], [9.05, 2.94, 1.52], [3.67, 3.72, 2.73], [0.41, 7.3, 6.98], [2.49, 2.65, 7.76], [9.63, 5.68, 1.38], [8.96, 8.57, 2.17], [3.73, 8.36, 1.14], [1.1, 1.48, 2.86], [4.97, 2.62, 7.28], [8.28, 9.94, 8.18], [9.22, 2.46, 8.69], [5.31, 7.13, 9.07], [2.14, 5.62, 7.9], [8.77, 5.83, 5.3], [9.45, 8.01, 9.63], [1.56, 8.87, 2.12], [7.42, 4.17, 7.12], [0.61, 4.28, 3.39], [7.79, 7.13, 7.54], [5.26, 9.93, 9.62], [2.75, 8.5, 8.59], [3.49, 0.93, 2.36], [6.94, 7.37, 3.21]], "O": [[5.95, 9.01, 7.38], [8.08, 0.82, 3.49], [6.61, 2.13, 9.19], [6.7, 9.23, 5.1], [5.23, 4.54, 8.94], [7.52, 7.1, 0.89]], "Si": [[8.35, 1.51, 4.97], [0.6, 2.98, 2.23], [3.63, 1.82, 6.61], [4.33, 9.49, 2.28], [5.81, 5.68, 9.92], [2.5, 2.28, 9.54], [8.34, 4.01, 8.59], [9.87, 7.2, 5.27], [4.33, 8.55, 9.61], [3.49, 9.09, 5.29], [8.96, 8.3, 8.03], [2.44, 1.24, 3.86], [7.47, 5.79, 6.42], [0.64, 10.0, 5.83], [7.07, 0.84, 2.18], [6.77, 0.45, 9.38], [0.22, 8.52, 3.23], [5.19, 2.93, 8.95], [6.05, 8.69, 3.76], [6.09, 7.45, 7.59], [9.08, 9.36, 0.64], [9.48, 1.02, 7.71], [8.91, 6.39, 10.07], [1.65, 0.41, 1.35], [0.45, 5.6, 7.51], [2.32, 7.28, 7.46], [0.77, 5.79, 2.56], [9.78, 2.12, 0.19], [4.02, 3.7, 4.47], [6.08, 5.99, 2.79], [9.65, 4.31, 4.86], [2.29, 4.2, 6.87], [6.34, 3.01, 6.34], [3.75, 5.43, 2.31], [6.89, 3.37, 3.56], [4.3, 6.2, 5.45], [4.42, 2.42, 1.82], [8.34, 4.5, 1.47], [6.0, 0.05, 6.25]]}}, "density": {"method": "The volume that VASP's r²SCAN+rVV10 gave after the learned potential's quench.", "known_error": "It was 4% from the measured density (root mean square) in 45 oxide glasses and dense films.", "g_per_cm3": 3.13}, "thermal_conductivity": {"method": "Calculated by the harmonic theory of Allen and Feldman, in r²SCAN+rVV10 without spin, by our plane-wave PAW DFT code. That relaxed the cell's atoms again at its volume, to 0.003 eV/Å, and found its force constants by perturbation theory, at 500 eV and Γ. They were interpolated to 4×4×4 wavevectors, with the long-ranged forces of the Born charges. A mode's diffusivity sums its couplings to the others by the heat flux, and we gave that sum's delta function a Gaussian's standard deviation of 1.9 meV, which is four spacings of the lower half of the modes. The modes have Bose–Einstein statistics, and the structure is frozen at every temperature. Anharmonicity, the long free paths of sound waves, any electrons' heat and a film's interfaces are left out.", "known_error": "It usually reads low, and it failed its check on films. For about 55 bulk oxide glasses at room temperature, it gave a median 0.8 of the measured value, and 0.65 to 1.1 for eight in ten. About a quarter of those were measured as diffusivities, which we multiplied by our own heat capacities. For 19 oxide and nitride films the median was 0.8 too, but that range was 0.5 to 1.6, and it predicted the changes between one laboratory's films no better than assuming none. In–Zn and In–Ga–Zn oxides read 0.45 to 0.75, and no oxide of Hf or Zr could be checked. Other temperatures are nearly unchecked, and the cold values can be much lower still, as Si₃N₄'s was at 100 K.", "cautions": ["Some of these results are doubtful; see the notes after them."], "at_300_k_w_per_m_k": 1.5, "along_x_y_and_z_at_300_k_w_per_m_k": [1.35, 1.61, 1.53], "by_temperature_w_per_m_k": {"100 K": 0.516, "150 K": 0.856, "200 K": 1.13, "250 K": 1.34, "300 K": 1.5, "400 K": 1.71, "500 K": 1.84, "600 K": 1.93}, "notes_on_the_results": {"cautions": ["In this cell, halving or doubling the Gaussian changes the value at 100 K by 21%."]}}, "dielectric_response": {"method": "Perturbation theory in r²SCAN+rVV10 by our DFT code, on a shifted 2×2×2 mesh, with the ions' part from the harmonic modes at Γ. One soft mode can dominate that part in a cell.", "known_error": "These weren't themselves checked against measurements. In 356 oxide cells both constants were a median 2% above those of a method in VASP, whose static constant erred by about 25% against measured oxides. That one was 1.6 to 1.8 times too high for five of nine films with much La or Zr, and only 0.4 to 0.6 of the four highest measured constants, those of Nb₂O₅, SrTa₂O₆, LaLuO₃ and a bismuth borate.", "electronic_dielectric_constant": 4.18, "static_dielectric_constant": 9.04, "mean_born_charges_e": {"B": 2.16, "N": -2.46, "O": -2.06, "Si": 3.37}}, "run_times": ["r²SCAN+rVV10 relaxation, perturbation theory with a field and Allen–Feldman sums in our DFT code (99 atoms): 331 s on 16 vCPUs (AMD EPYC)."]}